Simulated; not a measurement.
{"formula": "BePtF6", "space_group": "R-3", "property": "band gap", "method": {"name": "HSE06, without phonons or spin–orbit coupling, but for the values that name the coupling", "program": "dft", "known_error": "We have no test on such crystals, and in our tests on nine compounds of Pd, Pt or Ir without moments, none an oxide, fluoride or chloride, HSE06 missed the measured gap by 0.3 eV on average, either way."}, "notes": ["If this gap lies between the filled and the empty d levels of Pt, excitations within that shell can absorb light far below it.", "HSE06's band edges were sought on its k-mesh, at points where the ground state's bands lie at or near their edges, and where its own levels pointed to a narrower gap. So a place that symmetry doesn't fix is usually taken from those bands, and is only rough.", "The change that spin–orbit coupling makes to the gap is from HSE06 made self-consistent with it.", "Coordinates of k are in the reciprocal axes of the conventional cell."], "structure": {"cell": {"a": 4.715, "c": 12.692}, "sites": [["Be", "3a", 0, 0, 0], ["Pt", "3b", 0, 0, 0.5], ["F", "18f", 0.0154, 0.3118, 0.0785]], "relaxed_in": "r²SCAN", "starting_structure": "a guess, made by putting other elements into another crystal's structure, and relaxing or resizing it with learned potentials"}, "values": {"band_gap_eV": 4.47, "gap_type": "indirect, but nearly direct", "valence_top_at": "zone-boundary point k = (0, 0.5, 1)", "conduction_bottom_at": "near k = (0.11, 0.26, 0.96)", "least_direct_gap_eV": 4.49, "least_direct_gap_at": "zone-boundary point k = (0, 0.5, 1)", "band_gap_with_spin_orbit_eV": 4.45, "least_direct_gap_with_spin_orbit_eV": 4.46}, "ground_state": {"method": "r²SCAN", "program": "dft", "energy_above_hull_meV_per_atom": 52, "band_gap_eV": 2.8, "band_gap_with_spin_orbit_eV": 2.76, "magnetic_order": "none"}, "run_times": {"this_property": ["HSE06 single point with band energies, 2 runs (8 atoms): 7 s (50 k-points, bands at 2 k-points) and 10 s (5×5×5 k-mesh, bands at 4 k-points) on 16 vCPUs (AMD EPYC).", "HSE06+SOC single point with band energies (8 atoms, 50 k-points, bands at 2 k-points): 23 s on 16 vCPUs (Intel Xeon).", "Together these used 11 vCPU-minutes."]}}